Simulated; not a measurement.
{"formula": "Li2Ce2As2O", "space_group": "I4/mmm", "property": "relaxed structure and formation energy", "method": {"name": "r²SCAN", "program": "dft", "known_error": "On compounds other than oxides and halides in our tests, it missed measured formation enthalpies by 0.06 eV per atom and volumes by 1.6% on average. Its competing phases and elements may have used any of our builds. Put on one zero, their energies agreed within 0.13 meV per atom in nine of ten, but about one magnetic run in fifty ended in another state."}, "notes": ["A learned potential took the relaxation's first steps, and DFT finished it. No distortion of lower symmetry was looked for, except any that an order of spins or orbitals brings, so the crystal may be unstable against one.", "The hull is built from a list of measured and predicted phases of these elements, in the same method. Most of those were relaxed by a learned potential and then loosely by DFT, which in a few left the potential's cell as it was.", "The states at the Fermi level are averaged over about 0.1 eV.", "The formation energy is relative to bcc Li, fcc Ce, black As (not its usual form) and O₂ molecules.", "Our list of phases has no other structure of this formula, so none was compared.", "r²SCAN leaves the 4f electron of trivalent Ce at the Fermi level, which can make an insulator a metal. A partly filled 4f shell has several states in r²SCAN, and a calculation can end in one that is up to 0.1 eV per atom above the lowest.", "r²SCAN can give a metal moments that are too large, or that the real one lacks, and can choose the wrong order.", "The moment on Ce is the spin alone, without the orbital moment, which opposes the spin and is usually larger."], "caution": "Some of these results are doubtful; see the notes after them.", "values": {"formation_energy_eV_per_atom": -1.832, "energy_above_hull_meV_per_atom": 30, "cohesive_energy_eV_per_atom": 4.64, "band_gap_eV": 0.0, "states_at_fermi_level_per_eV_per_atom": 0.48, "unenhanced_sommerfeld_coefficient_mJ_per_K2_per_mol_of_atoms": 1.13, "density_g_per_cm3": 5.49, "volume_Å3_per_atom": 19.87, "magnetic_order": "ferromagnetic", "kind_of_order_is_decided_in_this_method": false, "net_moment_μB_per_formula_unit": 1.94, "dimensions_of_bonding": 3, "is_polar": false, "nearest_neighbours_Å": {"Li–O": 2.14, "Ce–O": 2.33, "Li–As": 3.0}, "neighbours": {"Li": "2 O at 2.14 Å (180° apart), 4 As at 3.00 Å and 4 Li at 3.02 Å [LiO₂As₄ octahedron]", "Ce": "1 O at 2.33 Å, 5 As (4 at 3.03 and 1 at 3.19 Å) and 4 Li at 3.16 Å [CeOAs₅ octahedron, angles 86 to 94°]", "As": "4 Li at 3.00 Å and 5 Ce (4 at 3.03 and 1 at 3.19 Å)", "O": "4 Li at 2.14 Å and 2 Ce at 2.33 Å"}, "lowest_mixture_of_other_formulas": [{"formula": "Li3CeAs2", "space_group": "P-3m1", "share_of_atoms": 0.571, "formation_energy_eV_per_atom": -1.152, "structure_is_by_analogy": true}, {"formula": "Ce2O3", "space_group": "Ia-3", "share_of_atoms": 0.238, "formation_energy_eV_per_atom": -3.656, "structure_is_from": "the Materials Project"}, {"formula": "CeAs", "space_group": "Fm-3m", "share_of_atoms": 0.191, "formation_energy_eV_per_atom": -1.752, "structure_is_from": "the Materials Project"}], "energy_above_that_mixture_meV_per_atom": 30}, "structure": {"cell": {"a": 4.27, "c": 15.259}, "sites": [["Li", "4c", 0, 0.5, 0], ["Ce", "4e", 0, 0, 0.1526], ["As", "4e", 0, 0, 0.3614], ["O", "2a", 0, 0, 0]], "relaxed_in": "r²SCAN", "before_relaxation": {"source": "a calculated one from the Alexandria database", "space_group": "I4/mmm", "cell": {"a": 4.218, "c": 15.069}, "sites": [["Li", "4c", 0, 0.5, 0], ["Ce", "4e", 0, 0, 0.1546], ["As", "4e", 0, 0, 0.3616], ["O", "2a", 0, 0, 0]]}}, "notes_on_the_results": {"notes": ["Through its 4 As and 2 O, Li shares faces with 4 Li and 4 Ce, edges with 2 Li, and corners with 2 Li (Li–O–Li 180°) and 12 Ce. Through its 5 As and 1 O, Ce shares faces with 4 Li, edges with 8 Ce, and corners with 12 Li and 5 Ce (Ce–O/As–Ce 172 to 180°).", "The magnetic order is undecided, since the lowest states are too close to rank with confidence."]}, "run_times": {"relaxation_and_ground_state": ["The learned potential PET-MAD, first guess at the structure, which DFT may not use (7 atoms): 13 s on 4 vCPUs (Intel Xeon).", "r²SCAN single point, 10 runs: from 6 s (7 atoms, 243 k-points, light settings) to 37 s (7 atoms, 800 k-points, spin-polarised) on 4 vCPUs (Intel Xeon), summing to 3.2 min.", "r²SCAN single point, 5 runs (14 atoms, spin-polarised): from 9 s (128 k-points, light settings) to 24 s (144 k-points, light settings) on 16 vCPUs (Intel Xeon), summing to 80 s.", "r²SCAN relaxation (7 atoms, 400 k-points, spin-polarised, 6 steps): 17 s on 16 vCPUs (Intel Xeon).", "r²SCAN single point with band energies (7 atoms, 784 k-points, bands at 172 k-points, spin-polarised): 24 s on 16 vCPUs (Intel Xeon).", "Together these used 46 vCPU-minutes."]}}